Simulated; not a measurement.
{"formula": "C7H3F3O2", "space_group": "P2_1/c", "property": "electric field gradients and quadrupole couplings", "method": {"name": "r²SCAN+rVV10", "program": "dft", "known_error": "In our tests on 74 crystals, 83 quadrupole couplings of various elements lay typically 10% from the measured ones, and within 25% four times in five, though small ones can be far off."}, "notes": ["The gradients are for atoms at rest. Vzz is the tensor's principal value of largest size. A coupling is the size of eQVzz/h, for the isotope's tabulated quadrupole moment Q (Stone, IAEA, INDC(NDS)-0833, 2021). A site's number counts its element's sites in the structure's order.", "Our tests had no ²H. Where water or a CH₃, NH₃ or NH₄ group turns, a measured coupling is an average, and can be far smaller.", "The remaining notes are on the crystal's structure and ground state.", "In a crystal of molecules, the gap in r²SCAN+rVV10 was typically 35 to 45% narrower than by G₀W₀ in our tests."], "caution": "Some of these results are doubtful; see the notes after them.", "values": {"sites": {"C1": {"Vzz_1e21_V_per_m2": 3.73, "asymmetry": 0.99}, "C2": {"Vzz_1e21_V_per_m2": -1.16, "asymmetry": 0.7}, "C3": {"Vzz_1e21_V_per_m2": 3.18, "asymmetry": 0.25}, "C4": {"Vzz_1e21_V_per_m2": 4.14, "asymmetry": 0.55}, "C5": {"Vzz_1e21_V_per_m2": 3.53, "asymmetry": 0.76}, "C6": {"Vzz_1e21_V_per_m2": 2.25, "asymmetry": 0.43}, "C7": {"Vzz_1e21_V_per_m2": -4.02, "asymmetry": 0.79}, "H1": {"Vzz_1e21_V_per_m2": 2.77, "asymmetry": 0.05, "isotope": "2H", "quadrupole_coupling_size_MHz": 0.192, "highest_NQR_line_MHz": 0.146}, "H2": {"Vzz_1e21_V_per_m2": 2.8, "asymmetry": 0.07, "isotope": "2H", "quadrupole_coupling_size_MHz": 0.194, "highest_NQR_line_MHz": 0.149}, "H3": {"Vzz_1e21_V_per_m2": 2.17, "asymmetry": 0.18, "isotope": "2H", "quadrupole_coupling_size_MHz": 0.15, "highest_NQR_line_MHz": 0.119}, "O1": {"Vzz_1e21_V_per_m2": -12.6, "asymmetry": 0.49, "Vzz_axis": "at 86° to its shortest bond (to C)", "isotope": "17O", "quadrupole_coupling_size_MHz": 7.78, "highest_NQR_line_MHz": 2.24}, "O2": {"Vzz_1e21_V_per_m2": 12.6, "asymmetry": 0.13, "Vzz_axis": "at 46° to the line to its nearest atom, an H", "isotope": "17O", "quadrupole_coupling_size_MHz": 7.79, "highest_NQR_line_MHz": 2.33}, "F1": {"Vzz_1e21_V_per_m2": 28.9, "asymmetry": 0.16}, "F2": {"Vzz_1e21_V_per_m2": 28.4, "asymmetry": 0.22}, "F3": {"Vzz_1e21_V_per_m2": 27.9, "asymmetry": 0.23}}}, "structure": {"cell": {"a": 5.024, "b": 5.061, "c": 23.856, "beta": 97.28}, "sites": [["C", "4e", 0.0702, 0.063, 0.1442], ["C", "4e", 0.0727, 0.593, 0.5958], ["C", "4e", 0.1081, 0.1956, 0.412], ["C", "4e", 0.1108, -0.0137, 0.8179], ["C", "4e", 0.2532, 0.548, 0.5527], ["C", "4e", 0.2862, 0.1412, 0.3738], ["C", "4e", 0.2861, 0.198, 0.8269], ["H", "4e", 0.1051, 0.0737, 0.4493], ["H", "4e", 0.4264, 0.5212, 0.8801], ["H", "4e", 0.5278, 0.174, 0.0291], ["O", "4e", 0.2596, 0.7034, 0.5129], ["O", "4e", 0.4018, 0.1652, 0.0592], ["F", "4e", 0.1125, 0.6664, 0.2726], ["F", "4e", 0.2415, 0.261, 0.1572], ["F", "4e", 0.4543, 0.2574, 0.2892]], "relaxed_in": "r²SCAN+rVV10", "starting_structure": "a measured one from the Crystallography Open Database"}, "ground_state": {"method": "r²SCAN+rVV10", "program": "dft", "energy_above_hull_meV_per_atom": 266, "magnetic_order": "none"}, "notes_on_the_results": {"notes": ["By Löwdin's projections, O1's p orbital along the axis of Vzz holds 1.80 electrons, and the two across it 1.50 each on average; O2's p orbital along the axis of Vzz holds 1.36 electrons, and the two across it 1.73 each on average. These counts move charge from anions to cations, so they compare only between sites with like neighbours, and to about 0.03 electron. In our tests such counts followed large changes of a gradient, but not always those of about 10%.", "Where the asymmetry is near 1, Vzz's sign and axis say little.", "The remaining notes are on the crystal's structure and ground state.", "Its volume ends 7% smaller than in the measured structure from which it began. The calculation leaves out thermal and zero-point expansion."]}, "run_times": {"this_property": ["r²SCAN+rVV10 single point with electric field gradients (60 atoms, 64 k-points): 28 s on 16 vCPUs (Intel Xeon).", "r²SCAN+rVV10 single point (60 atoms, 64 k-points): 26 s on 16 vCPUs (Intel Xeon).", "Together these used 14 vCPU-minutes."]}}